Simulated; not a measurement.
{"formula": "SiSe2", "space_group": "Ibam", "property": "an insulator's band gap by Slater's half-occupation idea, a semilocal stand-in for GW", "method": {"name": "the DFT-1/2 method, starting from the crystal as relaxed in r²SCAN+rVV10", "program": "VASP 6.6.1; Quantum ESPRESSO 7.5 for the free atoms' tabulated potentials", "run_in": "PBEsol-1/2", "in_general": "Ferreira, Marques and Teles's method (2008) adds to PBEsol the change in an atom's potential on losing half an electron, cut off to give the widest gap. It is self-consistent, without spin–orbit coupling. Against Tran and Blaha's measured gaps (2017), ours average 0.3 eV too wide for 32 semiconductors (at worst 1.0), and too narrow for five wide-gap oxides (0.5), seven wide-gap halides (1.0), and copper(I) oxide and halides (0.9). Quantum ESPRESSO's atomic code gives that change in the potential, and VASP the levels. Our own scripts trim the change, add it to the PAW data, choose the shells and radii, and find the band edges.", "caveats": ["Its base functional and its rule for d shells were kept here partly because the alternatives overshot measured gaps further, and this crystal may have been among those compared."]}, "values": {"band_gap_in_PBEsol-1/2_in_eV": 2.53, "excess_of_the_least_direct_gap_over_the_band_gap_in_PBEsol-1/2_in_eV": 0.15}, "structure": {"cell": {"a": 5.999, "b": 9.57, "c": 5.849}, "sites": [["Si", "4a", 0, 0, 0.25], ["Se", "8j", 0.2146, 0.1244, 0]], "relaxed_in": "r²SCAN+rVV10", "starting_structure": "a measured one from the Crystallography Open Database"}, "notes_on_the_results": {"notes": ["Band gap in PBEsol-1/2, by VASP, on the structure that r²SCAN+rVV10 gave: 2.53 eV, indirect, from a point near k = (0.6, 0, 0) to the zone-boundary point k = (0, 1, 0). The least direct gap is 2.68 eV, at the zone-boundary point k = (0, 1, 0). Here k is in the reciprocal axes of the conventional cell.", "In plain PBEsol, the valence top's projection on the atoms' orbitals is 100% Se p. Half an electron was taken from Se 4p.", "The radius was scanned on a coarser k-mesh, where plain PBEsol gives a gap of 1.64 eV. With Se 4p's potential cut off at 1.66, 1.94 and 2.27 Å, the gap is 2.49, 2.51 and 2.28 eV, so 1.82 Å was taken, at the peak of a curve through those.", "With the correction, the projection is 100% Se p at the valence top, and 48% Se p and 43% Si s at the conduction bottom.", "Band gap in r²SCAN+rVV10 itself, by our DFT code in the ground state: 2.01 eV, indirect, from a point near k = (0.6, 0, 0) to the zone-boundary point k = (0, 1, 0)."]}, "run_times": {"this_calculation": ["VASP, PBEsol-1/2 ground state and band-edge search, with the coarser runs that choose the correction (6 atoms, 72 k-points): 52 s on 16 vCPUs (Intel Xeon)."]}}